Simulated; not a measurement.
{"case": "Ge in place of Al, Ga or In at the interface of In₀.₅Al₀.₅P on In₀.₅Ga₀.₅P(001)", "method": "The results below are calculated by density functional theory, and not measured. Each follows the name of its functional. The learned potential PET-MAD relaxed 144 starting structures. From its lowest and displacements of the best, r²SCAN in our DFT code (PAW, 500 eV, Gaussian smearing of 0.1 eV) relaxed 23 to 0.02 eV/Å on a shifted 3×3 k-mesh, and gave the listed sites' values on 7×7. The cell keeps the clean superlattice's size. HSE06, also in our DFT code, ran on the whole cell at r²SCAN's structures. Its value is its difference from r²SCAN on 3×3, added to r²SCAN's. Taking that on 2×2 instead moves the energies and shifts that are given by up to 0.01 eV. Band edges are the bulk crystal's in the same functional, placed in the cell by the potential at its atoms. For the lower density, only each region's lowest site, and any undistorted rival of a distorted one, were relaxed again by r²SCAN in a wider cell, with spin where they had it and values on 4×4. The meshes leave a change of under about 0.03 eV between the densities unresolved. A site has spin only where a moment is given. Nothing has spin–orbit coupling.", "check_against_measurements": "Eight partition energies, of B, P and As between Si or Ge and SiGe and of Be and Zn at junctions on GaAs and InP, were compared with values worked out from measured concentrations, after scaling to the measured alloy where that differed. r²SCAN had the preferred side right in all eight and missed them by 0.05 eV (root mean square), and HSE06 by 0.07 eV, against 0.12 eV for guessing no preference. Arsenic was tested only against Ge, and the values on Si are means over two ordered alloys, of which that with 25% Ge gave P no preference. No measurement tested the segregation energies to the interface itself, the shifts, the offsets, any interstitial, any other dopant or host, or any other sort of junction.", "numerical_checks": "In 13 cases at such junctions, r²SCAN single points in VASP came within 0.02 eV of our DFT code's for one segregation energy each and any shift, and a finer k-mesh moved those by up to 0.02 eV. A longer search found no lower site for that energy. In eight more, with Li, Na, Cu, Br, Tl, Pb, Sc and Cd, r²SCAN in VASP came within 0.03 eV.", "limits": "This is one ordered interface at 0 K, with one dopant atom in each cell. It has no steps, dislocations, vacancies, clusters or second phases, which can dominate a real sample, and nothing tests whether so much of the dopant would dissolve.", "interface": "Calculated figures here are r²SCAN's, unless another method is named. The cell is a coherent (001) superlattice of 28 Å of In₀.₅Ga₀.₅P and 28 Å of In₀.₅Al₀.₅P, in the zinc-blende structure, at r²SCAN's lattice constant of In₀.₅Ga₀.₅P (a = 5.679 Å). The In₀.₅Al₀.₅P is compressed by 0.1% in the plane. The In₀.₅Ga₀.₅P is an ordered stand-in for the random alloy, in which every P has two In and two Ga neighbours. Its cations have the CuAu order, along an axis in the interface's plane. The In₀.₅Al₀.₅P is an ordered stand-in for the random alloy, in which every P has two In and two Al neighbours. Its cations have the CuAu order, along an axis in the interface's plane. The two crystals share a plane of P at each interface, which is counted with the crystal below it. The atoms and the period were relaxed in r²SCAN from the ideal lattice's sites. No intermixed or stepped interface was tried, and there are no dislocations.", "definitions": "The segregation energy is that of the cell with Ge on the lowest site found at the interface, less that with it on the lowest found in one side's interior, both in place of Al, Ga or In. It is negative where the dopant prefers the interface, which reaches from about 4.5 Å under the boundary to 3.6 Å over it. The boundary is the height at which In₀.₅Ga₀.₅P, below, meets In₀.₅Al₀.₅P. The energies in sites count from that lowest site at the interface. Every cell is neutral and has one dopant, so in an interior too the dopants form a sheet. Its carriers can pass to the other side, 1 to 2 nm away, so that reference isn't a bulk crystal's at a set Fermi level. The shift is the rise that the dopant gives to the bands of In₀.₅Al₀.₅P against those of In₀.₅Ga₀.₅P, from the electrostatic potential at each side's deep atoms, followed along its slope to the boundary. Only one of the cell's two interfaces is doped. An offset is the edge of In₀.₅Al₀.₅P less that of In₀.₅Ga₀.₅P. Sites that replace different atoms are compared at the chemical potentials that the crystals InP, GaP and AlP set. It wasn't tried in place of P or as an interstitial, where it may lie lower.", "dopant_density_in_1e14_per_cm2": 1.55, "segregation_energy_eV": {"from the interior of In₀.₅Ga₀.₅P": {"r2SCAN": 0.01, "HSE06": 0.0}, "from the interior of In₀.₅Al₀.₅P": {"r2SCAN": -0.01, "HSE06": -0.01}}, "band_offset_shift_eV": {"r2SCAN": null, "HSE06": null}, "lowest_site_at_the_interface": {"relaxed_in": "r2SCAN", "place": "the second atomic layer of In₀.₅Ga₀.₅P", "sort": "in place of In", "height_over_the_boundary_A": -1.4, "neighbours": "4 P at 2.45 Å", "replaces_atom": 73}, "partition_energy_eV": {"inside In₀.₅Al₀.₅P less inside In₀.₅Ga₀.₅P": {"r2SCAN": 0.02, "HSE06": 0.01}}, "band_offsets_eV": {"r2SCAN": {"clean": {"valence": -0.23, "conduction": 0.32}}, "HSE06": {"clean": {"valence": -0.23, "conduction": 0.28}}}, "at_a_lower_density_in_r2SCAN": {"dopant_density_in_1e14_per_cm2": 0.78, "segregation_energy_eV": {"from the interior of In₀.₅Ga₀.₅P": 0.01, "from the interior of In₀.₅Al₀.₅P": 0.0}, "band_offset_shift_eV": null, "neighbours_at_the_interface": "4 P at 2.43 Å"}, "sites": [{"relaxed_in": "r2SCAN", "place": "the interior of In₀.₅Ga₀.₅P", "sort": "in place of In", "height_over_the_boundary_A": -15.6, "neighbours": "4 P at 2.45 Å", "replaces_atom": 33, "counts_as_the_interface": false, "energy_eV": {"r2SCAN": -0.01, "HSE06": 0.0}}, {"relaxed_in": "r2SCAN", "place": "the interior of In₀.₅Ga₀.₅P", "sort": "in place of Ga", "height_over_the_boundary_A": -15.6, "neighbours": "4 P at 2.45 Å", "replaces_atom": 35, "counts_as_the_interface": false, "energy_eV": {"r2SCAN": 0.03}}, {"relaxed_in": "r2SCAN", "place": "the eighth atomic layer of In₀.₅Ga₀.₅P", "sort": "in place of In", "height_over_the_boundary_A": -9.9, "neighbours": "4 P at 2.45 Å", "replaces_atom": 49, "counts_as_the_interface": false, "energy_eV": {"r2SCAN": -0.01}}, {"relaxed_in": "r2SCAN", "place": "the fourth atomic layer of In₀.₅Ga₀.₅P", "sort": "in place of Ga", "height_over_the_boundary_A": -4.3, "neighbours": "4 P at 2.45 to 2.46 Å", "replaces_atom": 67, "counts_as_the_interface": true, "energy_eV": {"r2SCAN": 0.05}, "band_offset_shift_eV": {"r2SCAN": null}}, {"relaxed_in": "r2SCAN", "place": "the second atomic layer of In₀.₅Ga₀.₅P", "sort": "in place of In", "height_over_the_boundary_A": -1.4, "neighbours": "4 P at 2.45 Å", "replaces_atom": 73, "counts_as_the_interface": true, "energy_eV": {"r2SCAN": 0.0, "HSE06": 0.0}, "band_offset_shift_eV": {"r2SCAN": null, "HSE06": null}}, {"relaxed_in": "r2SCAN", "place": "the second atomic layer of In₀.₅Ga₀.₅P", "sort": "in place of Ga", "height_over_the_boundary_A": -1.4, "neighbours": "4 P at 2.45 to 2.46 Å", "replaces_atom": 75, "counts_as_the_interface": true, "energy_eV": {"r2SCAN": 0.05}, "band_offset_shift_eV": {"r2SCAN": null}}, {"relaxed_in": "r2SCAN", "place": "the first atomic layer of In₀.₅Al₀.₅P", "sort": "in place of In", "height_over_the_boundary_A": 1.4, "neighbours": "4 P at 2.45 to 2.46 Å", "replaces_atom": 81, "counts_as_the_interface": true, "energy_eV": {"r2SCAN": 0.02, "HSE06": 0.01}, "band_offset_shift_eV": {"r2SCAN": null, "HSE06": null}}, {"relaxed_in": "r2SCAN", "place": "the interior of In₀.₅Al₀.₅P", "sort": "in place of Al", "height_over_the_boundary_A": 12.8, "neighbours": "4 P at 2.46 Å", "replaces_atom": 115, "counts_as_the_interface": false, "energy_eV": {"r2SCAN": 0.12}}, {"relaxed_in": "r2SCAN", "place": "the interior of In₀.₅Al₀.₅P", "sort": "in place of In", "height_over_the_boundary_A": 12.8, "neighbours": "4 P at 2.46 Å", "replaces_atom": 113, "counts_as_the_interface": false, "energy_eV": {"r2SCAN": 0.01, "HSE06": 0.01}}], "change_in_an_electrons_potential_energy": {"about": "In r²SCAN, with the dopant on that lowest site: the median over the other atoms in slices of 4 Å, against the deep atoms of In₀.₅Ga₀.₅P.", "height_over_the_boundary_A": [-26, -22, -18, -14, -10, -6, -1, 2, 6, 10, 14, 18, 22, 26, 28], "eV": [0.0, 0.0, 0.0, 0.0, 0.0, -0.03, -0.01, -0.03, -0.01, 0.0, 0.0, 0.0, 0.0, 0.0, 0.0]}, "why_null": ["For r²SCAN's shift, HSE06's shift, the lower density's shift and a shift in sites: the doped cell has a partly filled band or bent bands, so that the shift depends on where it's read."], "structures": {"about": "Cartesian positions in Å, both relaxed in r²SCAN. The doped one has the lowest site at the interface, and began from PET-MAD's relaxed structure. Atoms count from 1.", "cell": [[8.032, 0.0, 0.0], [0.0, 8.032, 0.0], [0.0, 0.0, 56.7948]], "boundary_z": 27.65, "clean": ["In 0.000 -0.001 0.709", "In 4.016 4.017 0.709", "Ga 4.015 0.001 0.718", "Ga 0.000 4.015 0.718", "P 2.092 -0.088 2.131", "P 6.108 3.928 2.131", "P 5.939 0.087 2.131", "P 1.923 4.103 2.131", "In 2.006 2.008 3.546", "In 6.024 6.024 3.546", "Ga 2.008 6.024 3.549", "Ga 6.022 2.008 3.549", "P 4.099 1.923 4.965", "P 0.085 5.938 4.965", "P 3.931 6.111 4.965", "P -0.088 2.094 4.965", "In -0.001 0.000 6.382", "In 4.013 4.017 6.383", "Ga 4.015 0.001 6.382", "Ga -0.002 4.016 6.383", "P 2.093 -0.084 7.800", "P 6.108 3.932 7.800", "P 5.936 0.088 7.800", "P 1.920 4.103 7.800", "In 2.003 2.009 9.218", "In 6.021 6.026 9.218", "Ga 2.006 6.026 9.217", "Ga 6.019 2.010 9.217", "P 4.098 1.927 10.635", "P 0.083 5.941 10.635", "P 3.927 6.114 10.635", "P -0.090 2.097 10.635", "In -0.005 0.003 12.053", "In 4.010 4.020 12.053", "Ga 4.011 0.005 12.052", "Ga -0.005 4.019 12.052", "P 2.089 -0.079 13.470", "P 6.104 3.936 13.470", "P 5.933 0.092 13.470", "P 1.916 4.108 13.471", "In 2.001 2.014 14.888", "In 6.017 6.030 14.887", "Ga 2.002 6.031 14.888", "Ga 6.017 2.014 14.887", "P 4.095 1.931 16.305", "P 0.079 5.945 16.305", "P 3.924 6.118 16.305", "P -0.093 2.101 16.305", "In -0.006 0.007 17.723", "In 4.009 4.025 17.724", "Ga 4.009 0.009 17.723", "Ga -0.008 4.023 17.723", "P 2.088 -0.077 19.141", "P 6.103 3.939 19.141", "P 5.931 0.095 19.140", "P 1.914 4.110 19.140", "In 2.003 2.016 20.559", "In 6.019 6.033 20.559", "Ga 2.002 6.032 20.558", "Ga 6.018 2.016 20.558", "P 4.097 1.931 21.976", "P 0.081 5.945 21.976", "P 3.924 6.117 21.976", "P -0.092 2.100 21.976", "In -0.002 0.006 23.395", "In 4.012 4.024 23.395", "Ga 4.012 0.008 23.391", "Ga -0.005 4.022 23.392", "P 2.093 -0.081 24.811", "P 6.108 3.936 24.811", "P 5.933 0.088 24.809", "P 1.916 4.102 24.810", "In 2.009 2.010 26.233", "In 6.024 6.029 26.233", "Ga 2.007 6.026 26.224", "Ga 6.024 2.011 26.223", "P 4.107 1.921 27.649", "P 0.090 5.936 27.649", "P 3.925 6.110 27.648", "P -0.090 2.093 27.648", "In 0.003 -0.001 29.070", "In 4.018 4.015 29.071", "Al 4.018 -0.002 29.066", "Al 0.001 4.014 29.065", "P 2.102 -0.095 30.490", "P 6.117 3.923 30.490", "P 5.936 0.083 30.490", "P 1.918 4.098 30.490", "In 2.013 2.001 31.914", "In 6.028 6.019 31.915", "Al 2.011 6.017 31.911", "Al 6.028 2.003 31.911", "P 4.112 1.911 33.335", "P 0.095 5.926 33.335", "P 3.929 6.106 33.335", "P -0.086 2.091 33.335", "In 0.005 -0.007 34.757", "In 4.020 4.008 34.758", "Al 4.022 -0.008 34.756", "Al 0.004 4.008 34.757", "P 2.104 -0.099 36.179", "P 6.119 3.917 36.179", "P 5.939 0.081 36.179", "P 1.922 4.098 36.180", "In 2.014 1.999 37.602", "In 6.029 6.015 37.602", "Al 2.014 6.016 37.601", "Al 6.029 1.999 37.601", "P 4.112 1.910 39.024", "P 0.096 5.926 39.024", "P 3.931 6.107 39.024", "P -0.085 2.091 39.024", "In 0.004 -0.007 40.446", "In 4.019 4.009 40.446", "Al 4.021 -0.008 40.447", "Al 0.003 4.009 40.446", "P 2.103 -0.096 41.868", "P 6.117 3.920 41.868", "P 5.938 0.085 41.869", "P 1.921 4.101 41.868", "In 2.010 2.003 43.290", "In 6.026 6.019 43.291", "Al 2.010 6.019 43.290", "Al 6.027 2.003 43.291", "P 4.109 1.914 44.712", "P 0.092 5.930 44.712", "P 3.928 6.111 44.713", "P -0.088 2.096 44.714", "In 0.000 -0.004 46.135", "In 4.015 4.013 46.134", "Al 4.017 -0.002 46.135", "Al 0.000 4.014 46.135", "P 2.098 -0.090 47.557", "P 6.114 3.926 47.557", "P 5.935 0.091 47.558", "P 1.918 4.107 47.557", "In 2.007 2.008 48.979", "In 6.024 6.025 48.979", "Al 2.008 6.024 48.980", "Al 6.024 2.009 48.980", "P 4.106 1.918 50.401", "P 0.090 5.934 50.402", "P 3.926 6.117 50.402", "P -0.091 2.101 50.402", "In 0.000 0.001 51.822", "In 4.015 4.017 51.822", "Al 4.016 0.002 51.826", "Al -0.001 4.018 51.826", "P 2.096 -0.091 53.247", "P 6.112 3.926 53.247", "P 5.935 0.094 53.246", "P 1.919 4.109 53.246", "In 2.008 2.009 54.666", "In 6.023 6.026 54.666", "Al 2.007 6.025 54.671", "Al 6.024 2.010 54.672", "P 4.102 1.918 56.089", "P 0.085 5.933 56.088", "P 3.929 6.115 56.088", "P -0.087 2.098 56.088"], "doped": ["In 0.002 -0.010 0.726", "In 4.018 4.006 0.726", "Ga 4.018 -0.010 0.735", "Ga 0.002 4.006 0.735", "P 2.094 -0.098 2.151", "P 6.110 3.917 2.151", "P 5.943 0.076 2.151", "P 1.927 4.092 2.151", "In 2.011 1.997 3.568", "In 6.027 6.013 3.568", "Ga 2.011 6.013 3.571", "Ga 6.027 1.997 3.571", "P 4.104 1.910 4.990", "P 0.088 5.926 4.989", "P 3.934 6.098 4.989", "P -0.082 2.082 4.989", "In 0.003 -0.012 6.409", "In 4.019 4.004 6.409", "Ga 4.019 -0.012 6.409", "Ga 0.003 4.004 6.409", "P 2.097 -0.099 7.829", "P 6.113 3.918 7.829", "P 5.941 0.073 7.829", "P 1.925 4.089 7.828", "In 2.011 1.995 9.248", "In 6.027 6.011 9.249", "Ga 2.011 6.011 9.248", "Ga 6.027 1.995 9.248", "P 4.105 1.909 10.668", "P 0.089 5.925 10.668", "P 3.933 6.096 10.668", "P -0.082 2.081 10.668", "In 0.004 -0.012 12.088", "In 4.019 4.002 12.088", "Ga 4.019 -0.013 12.088", "Ga 0.004 4.003 12.088", "P 2.098 -0.098 13.508", "P 6.113 3.916 13.506", "P 5.942 0.073 13.506", "P 1.925 4.088 13.508", "In 2.012 1.995 14.930", "In 6.028 6.011 14.924", "Ga 2.012 6.011 14.927", "Ga 6.028 1.995 14.927", "P 4.107 1.911 16.349", "P 0.088 5.924 16.345", "P 3.935 6.097 16.345", "P -0.084 2.079 16.349", "In -0.002 -0.017 17.768", "In 4.026 4.006 17.768", "Ga 4.021 -0.014 17.765", "Ga 0.003 4.004 17.765", "P 2.097 -0.103 19.181", "P 6.117 3.924 19.192", "P 5.938 0.067 19.192", "P 1.927 4.093 19.181", "In 2.012 1.995 20.590", "In 6.028 6.012 20.629", "Ga 2.012 6.011 20.604", "Ga 6.028 1.996 20.600", "P 4.101 1.912 22.014", "P 0.105 5.933 22.042", "P 3.918 6.093 22.042", "P -0.077 2.082 22.014", "In 0.029 0.004 23.453", "In 3.996 3.989 23.452", "Ga 4.014 0.000 23.439", "Ga 0.010 3.994 23.438", "P 2.113 -0.047 24.905", "P 6.111 3.924 24.833", "P 5.945 0.072 24.833", "P 1.911 4.044 24.903", "Ge 2.012 1.999 26.245", "In 6.027 6.014 26.251", "Ga 2.012 6.014 26.259", "Ga 6.028 1.998 26.225", "P 4.058 1.902 27.592", "P 0.092 5.930 27.660", "P 3.931 6.099 27.661", "P -0.036 2.095 27.592", "In 0.023 0.012 29.049", "In 4.001 3.985 29.049", "Al 4.011 0.000 29.052", "Al 0.013 3.998 29.052", "P 2.106 -0.093 30.487", "P 6.113 3.903 30.454", "P 5.943 0.096 30.455", "P 1.918 4.091 30.486", "In 2.012 1.999 31.916", "In 6.027 6.016 31.876", "Al 2.011 6.015 31.903", "Al 6.028 2.000 31.895", "P 4.115 1.911 33.326", "P 0.088 5.923 33.317", "P 3.934 6.109 33.317", "P -0.092 2.089 33.326", "In -0.001 -0.013 34.745", "In 4.022 4.013 34.745", "Al 4.020 -0.009 34.745", "Al 0.002 4.009 34.746", "P 2.100 -0.099 36.167", "P 6.118 3.919 36.172", "P 5.935 0.081 36.172", "P 1.922 4.099 36.167", "In 2.010 2.000 37.591", "In 6.026 6.016 37.597", "Al 2.010 6.016 37.593", "Al 6.026 2.000 37.594", "P 4.108 1.909 39.017", "P 0.094 5.926 39.018", "P 3.927 6.106 39.018", "P -0.087 2.091 39.017", "In 0.003 -0.007 40.441", "In 4.018 4.007 40.441", "Al 4.018 -0.008 40.442", "Al 0.003 4.008 40.441", "P 2.101 -0.098 41.866", "P 6.116 3.917 41.865", "P 5.936 0.083 41.865", "P 1.920 4.098 41.866", "In 2.010 2.000 43.290", "In 6.026 6.016 43.289", "Al 2.010 6.016 43.290", "Al 6.026 2.000 43.289", "P 4.109 1.909 44.714", "P 0.092 5.925 44.713", "P 3.928 6.106 44.713", "P -0.088 2.090 44.714", "In 0.002 -0.008 46.137", "In 4.018 4.008 46.137", "Al 4.018 -0.008 46.138", "Al 0.002 4.008 46.138", "P 2.100 -0.099 47.561", "P 6.116 3.917 47.562", "P 5.936 0.082 47.562", "P 1.920 4.098 47.561", "In 2.010 2.000 48.985", "In 6.026 6.016 48.985", "Al 2.010 6.016 48.986", "Al 6.026 2.000 48.986", "P 4.108 1.908 50.410", "P 0.092 5.924 50.410", "P 3.928 6.106 50.410", "P -0.088 2.090 50.410", "In 0.002 -0.009 51.832", "In 4.018 4.007 51.832", "Al 4.018 -0.009 51.835", "Al 0.002 4.007 51.835", "P 2.099 -0.101 53.258", "P 6.115 3.915 53.258", "P 5.938 0.082 53.258", "P 1.922 4.098 53.258", "In 2.010 1.999 54.679", "In 6.026 6.015 54.679", "Al 2.010 6.014 54.684", "Al 6.026 1.999 54.684", "P 4.105 1.907 56.104", "P 0.089 5.923 56.104", "P 3.932 6.104 56.104", "P -0.084 2.088 56.104"]}, "run_times": ["r²SCAN relaxation in our DFT code, 24 runs (160 atoms): 151 to 409 s each on 16 vCPUs (AMD EPYC).", "search of the dopant's sites with the learned potential PET-MAD (160 atoms): 214 s on 16 vCPUs (Intel Xeon).", "r²SCAN single point in our DFT code, 22 runs (2 to 160 atoms): 5 to 328 s each on 16 vCPUs (AMD EPYC).", "r²SCAN single point in our DFT code, 14 runs (160 to 320 atoms): 246 to 642 s each on 32 vCPUs (AMD EPYC).", "HSE06 single point in our DFT code, 9 runs (160 atoms): 79 to 275 s each on 32 vCPUs (AMD EPYC).", "HSE06 single point in our DFT code, 3 runs (2 to 160 atoms): 8 to 191 s each on 16 vCPUs (AMD EPYC).", "r²SCAN relaxation in our DFT code, 4 runs (320 atoms): 130 to 234 s each on 32 vCPUs (AMD EPYC).", "r²SCAN band edges of a bulk crystal in our DFT code, 4 runs (8 atoms): 6 to 13 s each on 16 vCPUs (AMD EPYC).", "HSE06 band edges of a bulk crystal in our DFT code, 2 runs (8 atoms): 25 to 29 s each on 16 vCPUs (AMD EPYC)."]}